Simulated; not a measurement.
{"formula": "Ca2CuIrN2", "space_group": "Pmmm", "property": "optical response and colour of a metal", "method": {"name": "r²SCAN", "program": "dft", "known_error": "In our tests on 21 metals, its reflectance near 633 nm missed the measured one by 4 percentage points in the median, but by 19 to 28 in copper, TiN and AuAl₂, and in an earlier test by 38 in VN."}, "notes": ["The spectrum is that of independent particles, without local fields or spin–orbit coupling. The free electrons' damping isn't calculated, but taken as 0.1 eV. The transitions between bands are smeared by 0.1 eV, and their lifetimes, which would smooth peaks and dips, are left out.", "The lowest plasmon is taken as the first energy at which ε₁ rises through zero with an ε₂ under 2, or under 5 if that zero is sharp. The strongest peak of energy loss can lie far higher. Over 8 eV ε₁ often grazes zero, so the plasmon can be many eV wide, and another zero could have counted. Its energy hasn't been tested against measurement."], "caution": "Some of these results are doubtful; see the notes after them.", "values": {"unscreened_plasma_energy_of_free_electrons_eV": 4.32, "least_unscreened_plasma_energy_over_polarisations_eV": 0.39, "polarisation_of_plasmon_and_onset": "along a", "lowest_plasmon_eV": 9.0, "interband_onset_eV": null, "reflectance_percent": {"450 nm": 35, "550 nm": 39, "633 nm": 43, "650 nm": 43}, "permittivity_at_633_nm": {"ε1": 2.0, "ε2": 4.0}, "interband_ε2": {"0.5 eV": 11, "0.75 eV": 9.4, "1 eV": 11, "1.25 eV": 9.1, "1.5 eV": 6.1, "2 eV": 3.8, "3 eV": 8.0, "5 eV": 3.6}, "colour_CIELAB": {"L*": 69, "a*": 4, "b*": 5, "C*": 7}, "sunlight_absorbed_by_an_opaque_piece_percent": 52, "daylight_through_a_10_nm_film_percent": 53, "width_of_hyperbolic_range_eV": 1.98, "absorption_of_a_small_sphere_in_water_um2_per_um3": {"400 to 700 nm": 22, "700 to 1350 nm": 5.8}, "mean_interband_ε2_from_800_to_2500_nm": 9.3}, "structure": {"cell": {"a": 3.693, "b": 3.696, "c": 7.009}, "sites": [["Ca", "2q", 0, 0, 0.2427], ["Cu", "1f", 0.5, 0.5, 0], ["Ir", "1h", 0.5, 0.5, 0.5], ["N", "1b", 0.5, 0, 0], ["N", "1g", 0, 0.5, 0.5]], "relaxed_in": "r²SCAN", "starting_structure": "a calculated one from the Open Quantum Materials Database"}, "ground_state": {"method": "r²SCAN", "program": "dft", "energy_above_hull_meV_per_atom": 7, "magnetic_order": "none"}, "notes_on_the_results": {"notes": ["A reflectance is a flat surface's at normal incidence, and the colour is that of its mirror reflection in daylight. They and ε are means over polarisations. The film is free-standing, and the sunlight is AM1.5G. The sphere is far smaller than the wavelength, and a value for a range is a mean over photon energy.", "The crystal is so anisotropic that the film is calculated from the whole tensor of ε, and not from its mean. The film's value is the daylight that passes through flat grains which are much wider than the wavelength, averaged over all their orientations, for unpolarised light that falls face on. A single crystal 10 nm thick would pass 44 to 60%, depending on its orientation. A film whose grains are far smaller than its thickness would pass 54%, by Bruggeman's effective medium. We haven't tested either model of the grains against a measured film, and grains of a size between them can give a value outside both.", "The free electrons' plasma energy is 4.32 eV (7.4 along a, 1.2 along b and 0.4 along c). The plasmon is given for light polarised along a, where the crystal conducts best. That polarisation's ε₁ first rises through zero at 3.20 eV, but with an ε₂ of 4.8 that is too damped to count as a plasmon. With such a loss a zero counts only if its width is under a fifth of its energy, and this one's width is more than that energy. The lowest zero that is sharp, or has little loss, is the plasmon at 9.00 eV.", "Up to 8 eV, the mean ε₂ of the transitions between bands has a local peak of 9.3 at 4.0 eV. For light polarised along a, the ε₂ of the transitions between bands is already over 1 at 0.3 eV, the lowest energy that is looked at, so no onset is given. A clear window, in which it stays under 1 just above the plasmon, is looked for only where the plasmon lies under 5 eV.", "At 633 nm, by axis, ε is −7.8 + 3.1i along a, 6.2 + 3.6i along b and 7.8 + 5.2i along c. Depending on the polarisation, it reflects 79% along a, 22% along b and 28% along c, a contrast of 57 points.", "Between 0.5 and 5 eV, a small sphere of it in water absorbs with its most prominent peak at 4.72 eV, where its cross-section for each volume is 84 μm² per μm³ and ε is −1.1 + 3.4i for the polarisation that absorbs most. The sphere's plasmon needs ε₁ near −3.5 and a small ε₂.", "From 0.3 eV, the lowest energy that is looked at, to 2.28 eV the crystal is hyperbolic: ε₁ is negative for one polarisation and positive for another, and in both larger in size than ε₂. The loss matters least at 0.56 eV, where ε is −161 + 39i along a, 15 + 20i along b and 12 + 3.0i along c. Its upper end is set by the negative ε₁, and just beyond it ε is −3.4 + 3.5i along a.", "Its free electrons move almost only along one direction. Such a metal often opens a gap by a Peierls distortion, which needs a larger cell or less symmetry than the relaxation allows."]}, "run_times": {"this_property": ["r²SCAN single point with independent-particle optics (6 atoms, 630 k-points, 315-point k-mesh for the optics, 79 bands, k·p interpolation between the k-points): 56 s on 4 vCPUs (AMD EPYC)."]}}